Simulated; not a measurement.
{"formula": "Ba3Te2O9", "space_group": "P6_3/mmc", "property": "electronic permittivity and Born charges", "method": {"name": "HSE06 perturbation theory, with the ions held, on the structure from r²SCAN", "program": "dft", "known_error": "In our tests of HSE06 on 19 crystals without moments, the electronic permittivity was typically 2% from the measured one, and at worst 35% too low."}, "notes": ["Those differ slightly, which adds to the error of any difference between the runs, and can by itself fail a check.", "The indices and the reflectance, at normal incidence, hold well below the gap and above the vibrations, and the polarisability is by Clausius and Mossotti's relation. A single permittivity is a mean over directions, and the single index and the reflectance follow from the mean electronic permittivity. The principal indices are listed lowest first, and the birefringence is their spread.", "Tensors have x along a and y in the plane of a and b, and a Born tensor is that of the atom at its site's listed position, with a row for each direction of the field. An element's sites are numbered in the structure's order.", "The structure's stability wasn't tested in HSE06.", "The values leave out spin–orbit coupling.", "The remaining notes are on the crystal's structure and ground state.", "The gap in r²SCAN is typically 20 to 30% too narrow, by our tests."], "caution": "Some of these results are doubtful; see the notes after them.", "values": {"electronic_permittivity": 3.45, "refractive_index": 1.86, "principal_refractive_indices": [1.852, 1.852, 1.872], "birefringence": 0.021, "reflectance_below_the_gap": 0.09, "electronic_polarisability_Å3_per_formula_unit": 23.1, "electronic_permittivity_tensor": [[3.43, 0, 0], [0, 3.43, 0], [0, 0, 3.51]], "born_charges_e": [{"site": "Ba1", "mean": 2.64, "tensor": [[2.8, 0, 0], [0, 2.8, 0], [0, 0, 2.33]]}, {"site": "Ba2", "mean": 2.97, "tensor": [[3.0, 0, 0], [0, 3.0, 0], [0, 0, 2.92]]}, {"site": "Te", "mean": 4.37, "tensor": [[3.95, 0, 0], [0, 3.95, 0], [0, 0, 5.21]]}, {"site": "O1", "mean": -1.89, "tensor": [[-1.57, 0, 0], [0, -1.77, 0], [0, 0, -2.32]]}, {"site": "O2", "mean": -1.94, "tensor": [[-1.64, 0, 0], [0, -2.25, 0.4], [0, 0.5, -1.94]]}]}, "structure": {"cell": {"a": 5.88, "c": 14.359}, "sites": [["Ba", "2c", "1/3", "2/3", 0.25], ["Ba", "4f", "1/3", "2/3", 0.5608], ["Te", "4e", 0, 0, 0.1495], ["O", "6h", 0.8572, 0.7144, 0.25], ["O", "12k", 0.1634, 0.3268, 0.0911]], "relaxed_in": "r²SCAN", "starting_structure": "a measured one from the Crystallography Open Database"}, "ground_state": {"method": "r²SCAN", "program": "dft", "energy_above_hull_meV_per_atom": 0, "magnetic_order": "none"}, "notes_on_the_results": {"notes": ["The field's k-mesh was a little too coarse. So HSE06's response is corrected by two thirds of the change that r²SCAN shows from that mesh to a converged one, since HSE06's electronic permittivity changed by about that share in our tests. Uncorrected, the mean electronic permittivity is 3.44."]}, "run_times": {"this_property": ["HSE06 single point (28 atoms, 9 k-points): 14 s on 16 vCPUs (AMD EPYC).", "HSE06 DFPT permittivity and Born charges with their ground state (28 atoms, 9 k-points): 7.8 min on 16 vCPUs (AMD EPYC).", "r²SCAN DFPT permittivity and Born charges with their ground state (28 atoms, 9 k-points): 42 s on 16 vCPUs (AMD EPYC).", "r²SCAN DFPT permittivity and Born charges with their ground state (28 atoms, 32 k-points, 32-point k-mesh for the density and further k-points of its own for the field's response): 25 s on 16 vCPUs (AMD EPYC).", "Together these used 2.4 vCPU-hours."]}}